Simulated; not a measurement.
{"case": "S in place of Ge or Si at the interface of C49-TiSi₂(010) on Si₀.₅Ge₀.₅(001)", "method": "The results below are calculated by density functional theory, and not measured. Each follows the name of its functional. The learned potential PET-MAD relaxed 360 starting structures. From its lowest and displacements of the best, r²SCAN in our DFT code (PAW, 500 eV, Gaussian smearing of 0.1 eV) relaxed 25 to 0.02 eV/Å on a shifted 3×3 k-mesh, and gave the listed sites' values on 5×5. The slab has a dipole correction. Its two ends are held, at the distance that PET-MAD's relaxation or else the clean cell gave, unless r²SCAN's stress across it was over 0.3 GPa and so reset that. HSE06, also in our DFT code, ran on the whole cell at r²SCAN's structures. Its value is its difference from r²SCAN on 3×3, added to r²SCAN's. Taking that on 2×2 instead moves the energies and shifts that are given by up to 0.04 eV. For 5 of HSE06's sites our DFT code warned that a state with a gap or unpaired electrons might lie lower, which wasn't pursued. Band edges are the bulk crystal's in the same functional, placed in the cell by the potential at its atoms. For the lower density, only each region's lowest site, and any undistorted rival of a distorted one, were relaxed again by r²SCAN in a wider cell, with spin where they had it and values on 3×3. The meshes leave a change of under about 0.03 eV between the densities unresolved. A site has spin only where a moment is given. Nothing has spin–orbit coupling.", "check_against_measurements": "This method failed its check against measurements: r²SCAN missed 14 segregation and partition energies at silicides and germanides by 0.46 eV (root mean square), against 0.28 eV for guessing zero, though nearly all of those rest on one study each and about half weren't at equilibrium. Its shifts at the lowest site missed 22 measured changes in the effective barrier, mostly at unknown densities of dopant, by 0.26 eV, against 0.29 eV for guessing no change, and had the right sign for only 11 of the 15 that were 0.1 eV or more. No measurement tested the segregation energy from the semiconductor's interior, which site is lowest, the barriers themselves, or any value in HSE06 or at the lower density.", "numerical_checks": "In 24 cases at contacts, r²SCAN single points in VASP came within 0.08 eV of our DFT code's for one segregation energy each and any shift, and a finer k-mesh moved those by up to 0.04 eV. A longer search found no lower site for that energy but for a form of Se in Si that only a dense sheet can take. A slab thinner by a fifth moved four dopants' energies at one contact by up to 0.07 eV from the semiconductor's interior and 0.13 eV from the metal's.", "limits": "This is one ordered interface at 0 K, with one dopant atom in each cell. It has no steps, dislocations, vacancies, clusters or second phases, which can dominate a real sample, and nothing tests whether so much of the dopant would dissolve.", "interface": "Calculated figures here are r²SCAN's, unless another method is named. C49-TiSi₂ (space group Cmcm, with a = 3.53, b = 13.52 and c = 3.57 Å before straining) is laid with its (010) face on Si₀.₅Ge₀.₅(001), and its [1 0 1] direction along the semiconductor's [2 1 0]. The semiconductor has r²SCAN's own lattice, and the contact is strained to fit it, by −1.0% both along that direction and across it, with a shear strain of 0.5%. That leaves it under a mean compression of 2.8 GPa, which a relaxed film lacks. That stress raises a dopant's energy inside the contact by about 0.09 eV for each 5 Å³ that it adds, and does the opposite for one that shrinks the crystal. This orientation was picked because it fits a small cell, and needn't be the one in which a real film grows. The SiGe is an ordered stand-in for the random alloy, in which every atom has two Si and two Ge neighbours. The Si₀.₅Ge₀.₅ ends in a plane of 2 Si and 2 Ge, with 1 bond between those atoms. The next plane has 5 Si, and the one over it 5 Ti. The bonds from the semiconductor to the contact, up to 1.2 times the sum of the covalent radii, are 3 Ge–Si of 2.45 to 2.68 Å, 2 Si–Si of 2.37 to 2.39 Å, 2 Si–Ti of 2.64 to 2.83 Å and 2 Ge–Ti of 2.68 to 2.81 Å. The slab has 29 Å of the semiconductor under 17 Å of the contact. The contact's far face is held on the strained crystal's sites, and is bare. Hydrogen closes every bond of the semiconductor's far face. The learned potential PET-MAD searched over where each crystal ends and how the two lie, with single atoms of Ti and Si added or removed, and r²SCAN relaxed 10 of its lowest structures. The lowest of those was taken. Short anneals with that potential then found no lower arrangement of the same atoms, and in r²SCAN another is only 0.16 eV higher. The search may have missed a lower structure, and kept only abrupt ones, so any mixing or further reaction of the two crystals is left out. The structure wasn't compared with a measured one.", "definitions": "The segregation energy is that of the cell with S on the lowest site found at the interface, less that with it on the lowest found in one side's interior, both in place of Ge or Si. It is negative where the dopant prefers the interface, which reaches from about 4.0 Å under the boundary to 4.6 Å over it. The boundary is the height at which Si₀.₅Ge₀.₅, below, meets C49-TiSi₂. The energies in sites count from that lowest site at the interface. Every cell is neutral and has one dopant, so in an interior too the dopants form a sheet. Its carriers can pass to the other side, 1 to 2 nm away, so that reference isn't a bulk crystal's at a set Fermi level. The shift is the doped cell's barrier for electrons less the clean cell's, from the electrostatic potential at the deep atoms of each side, so that it includes any band bending in the first 1 to 2 nm. The barrier for holes changes by as much the other way. A barrier lies between the Fermi level and a band edge of bulk Si₀.₅Ge₀.₅, and is negative where the Fermi level is in that band. S was also tried in place of Ti or as an interstitial, with DFT only where the potential put that near the lowest. Sites that replace different atoms are compared at the chemical potentials that the crystals Si, Ge and TiSi₂ set.", "warnings": ["Some of these results are doubtful; see the notes after them."], "dopant_density_in_1e14_per_cm2": 1.62, "segregation_energy_eV": {"from the interior of Si₀.₅Ge₀.₅": {"r2SCAN": -3.15, "HSE06": -3.23}, "from the interior of C49-TiSi₂": {"r2SCAN": -2.52, "HSE06": -2.61}}, "electron_barrier_shift_eV": {"r2SCAN": -0.05, "HSE06": -0.02}, "lowest_site_at_the_interface": {"relaxed_in": "r2SCAN", "place": "the first atomic layer of C49-TiSi₂", "sort": "in place of Si", "height_over_the_boundary_A": 0.7, "neighbours": "1 Si at 2.19 Å and 4 Ti at 2.56 to 2.68 Å", "replaces_atom": 100}, "partition_energy_eV": {"inside C49-TiSi₂ less inside Si₀.₅Ge₀.₅": {"r2SCAN": -0.64, "HSE06": -0.63}}, "barriers_eV": {"r2SCAN": {"clean": {"for electrons": 0.39, "for holes": 0.2}, "doped": {"for electrons": 0.34, "for holes": 0.25}}, "HSE06": {"clean": {"for electrons": 0.53, "for holes": 0.4}, "doped": {"for electrons": 0.51, "for holes": 0.42}}}, "at_a_lower_density_in_r2SCAN": {"dopant_density_in_1e14_per_cm2": 0.81, "segregation_energy_eV": {"from the interior of Si₀.₅Ge₀.₅": -3.31, "from the interior of C49-TiSi₂": -2.48}, "electron_barrier_shift_eV": 0.01, "neighbours_at_the_interface": "1 Si at 2.20 Å and 4 Ti at 2.55 to 2.68 Å"}, "sites": [{"relaxed_in": "r2SCAN", "place": "the interior of Si₀.₅Ge₀.₅", "sort": "as an interstitial", "height_over_the_boundary_A": -16.3, "neighbours": "2 Si at 2.09 to 2.10 Å", "largest_move_of_another_atom_A": 0.6, "counts_as_the_interface": false, "energy_eV": {"r2SCAN": 3.36}, "raises_the_upper_ends_levels_against_the_lowers_by_eV": {"r2SCAN": -0.19}}, {"relaxed_in": "r2SCAN", "place": "the interior of Si₀.₅Ge₀.₅", "sort": "in place of Ge", "height_over_the_boundary_A": -13.4, "neighbours": "2 Si at 2.31 Å and 2 Ge at 2.67 to 2.70 Å", "replaces_atom": 50, "counts_as_the_interface": false, "energy_eV": {"r2SCAN": 3.15, "HSE06": 3.23}, "raises_the_upper_ends_levels_against_the_lowers_by_eV": {"r2SCAN": 0.4}}, {"relaxed_in": "r2SCAN", "place": "the sixth atomic layer of Si₀.₅Ge₀.₅", "sort": "in place of Ge", "height_over_the_boundary_A": -7.8, "neighbours": "2 Si at 2.34 to 2.37 Å and 2 Ge at 2.62 to 2.69 Å", "replaces_atom": 74, "counts_as_the_interface": false, "energy_eV": {"r2SCAN": 3.08}, "raises_the_upper_ends_levels_against_the_lowers_by_eV": {"r2SCAN": 0.37}}, {"relaxed_in": "r2SCAN", "place": "the third atomic layer of Si₀.₅Ge₀.₅", "sort": "in place of Si", "height_over_the_boundary_A": -3.9, "neighbours": "2 Si at 2.25 to 2.27 Å and 1 Ge at 2.47 Å", "replaces_atom": 79, "largest_move_of_another_atom_A": 1.3, "counts_as_the_interface": true, "energy_eV": {"r2SCAN": 2.05, "HSE06": 1.91}, "electron_barrier_shift_eV": {"r2SCAN": -0.4, "HSE06": -0.53}}, {"relaxed_in": "r2SCAN", "place": "the first atomic layer of Si₀.₅Ge₀.₅", "sort": "in place of Si", "height_over_the_boundary_A": -1.1, "neighbours": "1 Si at 2.20 Å, 1 Ge at 2.41 Å and 1 Ti at 2.77 Å", "replaces_atom": 83, "moved_off_that_site_A": 0.5, "counts_as_the_interface": true, "energy_eV": {"r2SCAN": 1.34}, "electron_barrier_shift_eV": {"r2SCAN": -0.18}}, {"relaxed_in": "r2SCAN", "place": "the first atomic layer of C49-TiSi₂", "sort": "in place of Si", "height_over_the_boundary_A": 0.7, "neighbours": "4 Ti at 2.54 to 2.58 Å", "replaces_atom": 118, "an_atom_beside_it_bonds_to_one_beside_its_copy_in_the_next_cell": true, "largest_move_of_another_atom_A": 0.8, "counts_as_the_interface": true, "energy_eV": {"r2SCAN": 0.21}, "electron_barrier_shift_eV": {"r2SCAN": null}}, {"relaxed_in": "r2SCAN", "place": "the first atomic layer of C49-TiSi₂", "sort": "in place of Si", "height_over_the_boundary_A": 0.7, "neighbours": "1 Si at 2.19 Å and 4 Ti at 2.56 to 2.68 Å", "replaces_atom": 100, "counts_as_the_interface": true, "energy_eV": {"r2SCAN": 0.0, "HSE06": 0.0}, "electron_barrier_shift_eV": {"r2SCAN": -0.05, "HSE06": -0.02}}, {"relaxed_in": "r2SCAN", "place": "the first atomic layer of C49-TiSi₂", "sort": "in place of Si", "height_over_the_boundary_A": 0.8, "neighbours": "1 Ge at 2.31 Å and 4 Ti at 2.53 to 2.65 Å", "replaces_atom": 124, "counts_as_the_interface": true, "energy_eV": {"r2SCAN": 0.09}, "electron_barrier_shift_eV": {"r2SCAN": -0.03}}, {"relaxed_in": "r2SCAN", "place": "the first atomic layer of C49-TiSi₂", "sort": "in place of Si", "height_over_the_boundary_A": 0.9, "neighbours": "4 Ti at 2.52 to 2.56 Å", "replaces_atom": 112, "counts_as_the_interface": true, "energy_eV": {"r2SCAN": 0.06, "HSE06": 0.14}, "electron_barrier_shift_eV": {"r2SCAN": 0.16, "HSE06": 0.19}}, {"relaxed_in": "r2SCAN", "place": "the interior of C49-TiSi₂", "sort": "in place of Si", "height_over_the_boundary_A": 7.7, "neighbours": "2 Si at 2.47 to 2.48 Å and 6 Ti at 2.55 to 2.70 Å", "replaces_atom": 130, "counts_as_the_interface": false, "energy_eV": {"r2SCAN": 2.52, "HSE06": 2.61}}, {"relaxed_in": "r2SCAN", "place": "the interior of C49-TiSi₂", "sort": "in place of Si", "height_over_the_boundary_A": 10.5, "neighbours": "4 Si at 2.56 to 2.57 Å and 4 Ti at 2.59 to 2.62 Å", "replaces_atom": 140, "counts_as_the_interface": false, "energy_eV": {"r2SCAN": 2.54}}], "change_in_an_electrons_potential_energy": {"about": "In r²SCAN, with the dopant on that lowest site: the median over the other atoms in slices of 4 Å, against the deep atoms of Si₀.₅Ge₀.₅.", "height_over_the_boundary_A": [-29, -26, -22, -18, -13, -10, -6, -2, 3, 7, 10, 14, 17], "eV": [0.0, 0.0, 0.0, 0.0, 0.0, 0.0, 0.0, 0.02, 0.06, 0.05, 0.05, 0.05, 0.05]}, "why_null": ["For a shift in sites: a site's form may exist only in a dense sheet, and no wider cell bore it out."], "structures": {"about": "Cartesian positions in Å, both relaxed in r²SCAN. The doped one has the lowest site at the interface, and began from PET-MAD's relaxed structure. Atoms count from 1.", "cell": [[5.5488, 5.5488, 0.0], [-5.5488, 5.5488, 0.0], [0.0, 0.0, 61.5649]], "boundary_z": 37.86, "held_atoms": [1, 2, 3, 5, 17, 18, 19, 21, 33, 34, 35, 36, 37, 38, 39, 40, 141, 143, 144, 149, 151, 152, 157, 159, 160, 165, 167, 168, 173, 175, 176], "clean": ["Si -1.582 3.877 7.877", "Ge 1.146 6.705 7.832", "Si -0.002 8.294 9.186", "Si -1.340 6.912 10.558", "Ge -2.709 5.556 9.133", "Ge -4.159 4.162 10.533", "Si -0.030 11.051 11.935", "Si -1.361 9.669 13.323", "Ge -2.748 8.291 11.929", "Ge 1.350 1.354 13.316", "Si -0.029 2.739 14.712", "Si 4.187 6.904 16.099", "Ge 2.804 5.519 14.704", "Ge 1.355 4.133 16.095", "Si -0.030 5.520 17.485", "Ge -2.745 2.747 17.486", "Si -1.583 9.426 7.876", "Ge 1.146 1.156 7.832", "Si -0.001 2.745 9.186", "Si -1.340 1.363 10.557", "Ge 2.839 5.557 9.132", "Ge 1.390 4.162 10.533", "Si -0.029 5.502 11.935", "Si -1.361 4.120 13.323", "Ge 2.800 8.291 11.928", "Ge 1.351 6.903 13.316", "Si -0.029 8.288 14.711", "Si -1.362 6.904 16.097", "Ge -2.745 5.518 14.704", "Ge 1.355 9.681 16.096", "Si -0.030 11.068 17.487", "Ge -2.745 8.295 17.484", "H -2.648 2.873 7.648", "H -1.130 4.266 6.517", "H 0.110 5.599 7.601", "H 1.552 7.171 6.435", "H -2.649 8.422 7.647", "H -1.129 9.815 6.517", "H -5.438 5.599 7.603", "H 1.552 1.621 6.434", "Si -1.361 4.136 18.875", "Ge 1.353 6.910 18.874", "Si -0.031 8.298 20.265", "Si -1.362 6.913 21.655", "Ge -2.745 5.525 20.263", "Ge 1.354 9.689 21.651", "Si 5.518 5.531 23.037", "Si -1.360 9.697 24.429", "Ge -2.746 8.302 23.046", "Ge 1.349 1.367 24.432", "Si -0.033 2.757 25.822", "Si -1.364 1.373 27.217", "Ge 2.805 5.535 25.821", "Ge 1.354 4.148 27.205", "Si -0.034 5.550 28.578", "Ge -2.742 2.758 28.618", "Si -1.362 9.683 18.875", "Ge 1.354 1.362 18.874", "Si -0.029 2.751 20.263", "Si -1.362 1.365 21.648", "Ge 2.802 5.523 20.263", "Ge 1.354 4.139 21.656", "Si -0.031 5.529 23.046", "Si -1.365 4.140 24.431", "Ge -2.745 2.753 23.038", "Ge 1.356 6.920 24.431", "Si -0.026 8.314 25.817", "Si -1.363 6.923 27.187", "Ge -2.753 5.525 25.819", "Ge 1.352 9.695 27.227", "Si 5.511 5.539 28.615", "Ge -2.743 8.301 28.581", "Si -1.349 4.174 29.978", "Ge 1.338 6.918 29.994", "Si -0.038 8.316 31.386", "Si -1.367 6.929 32.778", "Ge -2.742 5.541 31.379", "Ge 1.355 9.706 32.771", "Si -0.046 0.081 34.066", "Si 4.239 4.278 35.501", "Ge -2.695 8.297 34.242", "Ge 1.319 1.363 35.595", "Si 0.000 2.793 37.016", "Ge 2.780 5.544 36.977", "Si -1.378 9.682 29.986", "Ge 1.362 1.386 29.989", "Si -0.005 2.806 31.364", "Si -1.366 1.388 32.647", "Ge 2.767 5.500 31.374", "Ge 1.348 4.147 32.866", "Si -0.097 5.554 34.225", "Si -1.397 4.051 35.541", "Ge 2.817 8.243 34.088", "Ge 1.342 6.957 35.579", "Si 0.414 8.819 36.805", "Ge -3.251 5.007 36.818", "Ti 1.372 9.676 39.329", "Ti -0.823 8.578 43.480", "Si 1.387 9.680 44.101", "Si -0.865 8.562 38.808", "Si 0.834 8.005 41.447", "Si -0.272 10.240 41.442", "Ti -3.046 7.458 39.523", "Ti 0.282 0.792 43.486", "Si -3.049 7.454 44.080", "Si 0.173 0.846 38.847", "Si -3.610 5.803 41.442", "Si 0.833 2.465 41.477", "Ti -0.785 3.019 39.524", "Ti 2.491 7.469 43.488", "Si -0.835 3.016 44.086", "Si 2.590 7.430 38.870", "Si 4.160 6.902 41.475", "Si -2.504 3.566 41.447", "Ti 3.556 5.240 39.526", "Ti 1.388 4.129 43.513", "Si 3.609 5.245 44.085", "Si 1.386 4.123 38.400", "Si 3.037 3.569 41.476", "Si 1.943 5.793 41.482", "Ti 0.274 6.353 39.535", "Ti -1.952 5.231 43.478", "Si 0.273 6.354 44.080", "Si -1.919 5.229 38.910", "Si -0.261 4.691 41.480", "Si -1.388 6.906 41.473", "Ti -3.608 5.793 46.298", "Si -0.280 10.235 45.687", "Ti 3.052 3.575 46.294", "Si 0.834 2.462 45.677", "Ti -0.277 4.685 46.294", "Si -2.495 3.575 45.687", "Ti 4.161 6.905 46.295", "Si 1.940 5.799 45.677", "Ti 0.832 8.016 46.297", "Si -1.388 6.904 45.679", "Ti -0.278 10.235 50.282", "Si -3.607 5.796 50.946", "Si 1.387 9.679 48.298", "Si 0.278 0.801 48.299", "Ti -3.052 7.461 53.073", "Si 0.277 0.802 52.583", "Si -3.607 5.796 55.065", "Si 0.832 2.467 55.065", "Ti 0.832 2.466 50.280", "Si 3.051 3.576 50.946", "Si -3.052 7.460 48.296", "Si 1.387 4.131 48.296", "Ti 3.606 5.241 53.073", "Si 1.387 4.131 52.585", "Si 3.051 3.577 55.065", "Si 1.942 5.796 55.065", "Ti -2.498 3.576 50.282", "Si -0.278 4.686 50.946", "Si -0.832 3.021 48.296", "Si -1.941 5.240 48.298", "Ti 0.277 6.351 53.073", "Si -1.943 5.241 52.583", "Si -0.278 4.686 55.065", "Si -1.388 6.906 55.065", "Ti 1.942 5.795 50.280", "Si 4.161 6.905 50.946", "Si 3.606 5.241 48.296", "Si 2.496 7.460 48.298", "Ti -0.833 3.022 53.073", "Si 2.496 7.461 52.583", "Si 4.161 6.906 55.065", "Si -2.498 3.576 55.065", "Ti -1.388 6.905 50.281", "Si 0.832 8.015 50.946", "Si 0.277 6.350 48.295", "Si -0.834 8.570 48.298", "Ti 1.387 9.680 53.073", "Si -0.833 8.570 52.583", "Si 0.832 8.016 55.065", "Si -0.278 10.235 55.065"], "doped": ["Si -1.582 3.877 7.824", "Ge 1.146 6.705 7.779", "Si -0.002 8.294 9.134", "Si -1.351 6.920 10.505", "Ge -2.709 5.556 9.080", "Ge -4.170 4.172 10.480", "Si -0.044 11.061 11.882", "Si -1.384 9.685 13.270", "Ge -2.763 8.300 11.876", "Ge 1.327 1.371 13.264", "Si -0.057 2.757 14.660", "Si 4.151 6.928 16.047", "Ge 2.777 5.536 14.652", "Ge 1.320 4.158 16.043", "Si -0.070 5.545 17.434", "Ge -2.786 2.771 17.434", "Si -1.583 9.426 7.824", "Ge 1.146 1.156 7.780", "Si -0.001 2.745 9.133", "Si -1.350 1.371 10.505", "Ge 2.839 5.557 9.080", "Ge 1.379 4.172 10.480", "Si -0.044 5.511 11.883", "Si -1.384 4.136 13.270", "Ge 2.786 8.300 11.876", "Ge 1.328 6.920 13.264", "Si -0.056 8.306 14.659", "Si -1.398 6.928 16.045", "Ge -2.772 5.535 14.652", "Ge 1.319 9.706 16.044", "Si -0.070 11.094 17.435", "Ge -2.785 8.320 17.432", "H -2.648 2.873 7.595", "H -1.130 4.266 6.464", "H 0.110 5.599 7.549", "H 1.552 7.171 6.382", "H -2.649 8.422 7.594", "H -1.129 9.815 6.464", "H -5.438 5.599 7.550", "H 1.552 1.621 6.382", "Si -1.410 4.168 18.823", "Ge 1.304 6.943 18.823", "Si -0.084 8.332 20.214", "Si -1.424 6.954 21.603", "Ge -2.798 5.558 20.211", "Ge 1.293 9.730 21.600", "Si 5.452 5.573 22.986", "Si -1.434 9.746 24.376", "Ge -2.812 8.343 22.994", "Ge 1.275 1.416 24.382", "Si -0.112 2.808 25.772", "Si -1.452 1.431 27.164", "Ge 2.726 5.583 25.769", "Ge 1.268 4.205 27.156", "Si -0.124 5.610 28.526", "Ge -2.836 2.815 28.565", "Si -1.410 9.715 18.823", "Ge 1.306 1.395 18.822", "Si -0.082 2.785 20.212", "Si -1.424 1.405 21.596", "Ge 2.749 5.556 20.211", "Ge 1.292 4.180 21.604", "Si -0.097 5.570 22.994", "Si -1.439 4.188 24.379", "Ge -2.811 2.794 22.986", "Ge 1.282 6.969 24.379", "Si -0.105 8.364 25.764", "Si -1.450 6.980 27.134", "Ge -2.832 5.574 25.767", "Ge 1.263 9.751 27.174", "Si 5.419 5.597 28.560", "Ge -2.832 8.356 28.532", "Si -1.451 4.241 29.921", "Ge 1.238 6.983 29.947", "Si -0.139 8.390 31.338", "Si -1.484 7.013 32.724", "Ge -2.843 5.606 31.329", "Ge 1.255 9.775 32.729", "Si -0.142 0.177 34.003", "Si 4.101 4.386 35.394", "Ge -2.834 8.361 34.195", "Ge 1.166 1.463 35.582", "Si -0.157 2.907 36.996", "Ge 2.647 5.583 36.947", "Si -1.474 9.748 29.933", "Ge 1.261 1.448 29.937", "Si -0.115 2.872 31.303", "Si -1.478 1.461 32.591", "Ge 2.663 5.560 31.324", "Ge 1.227 4.213 32.807", "Si -0.221 5.629 34.155", "Si -1.515 4.149 35.487", "Ge 2.717 8.311 34.051", "Ge 1.228 7.004 35.521", "Si 0.295 8.935 36.635", "Ge -3.338 5.124 36.793", "Ti 1.399 9.622 39.445", "Ti -0.808 8.554 43.509", "Si 1.410 9.666 44.089", "S -0.725 8.526 38.533", "Si 0.863 7.986 41.482", "Si -0.244 10.206 41.479", "Ti -2.984 7.463 39.495", "Ti 0.302 0.779 43.478", "Si -3.033 7.438 44.081", "Si 0.270 0.816 38.992", "Si -3.576 5.773 41.430", "Si 0.868 2.447 41.461", "Ti -0.783 3.003 39.505", "Ti 2.516 7.446 43.482", "Si -0.812 3.002 44.082", "Si 2.628 7.377 38.790", "Si 4.194 6.873 41.459", "Si -2.475 3.555 41.457", "Ti 3.614 5.165 39.494", "Ti 1.412 4.117 43.493", "Si 3.629 5.229 44.086", "Si 1.364 4.125 38.412", "Si 3.077 3.551 41.471", "Si 1.972 5.775 41.448", "Ti 0.282 6.374 39.495", "Ti -1.918 5.219 43.478", "Si 0.299 6.334 44.084", "Si -1.938 5.205 38.800", "Si -0.245 4.682 41.457", "Si -1.364 6.893 41.476", "Ti -3.590 5.783 46.296", "Si -0.258 10.224 45.683", "Ti 3.069 3.564 46.295", "Si 0.851 2.451 45.677", "Ti -0.260 4.672 46.295", "Si -2.477 3.563 45.680", "Ti 4.178 6.894 46.294", "Si 1.960 5.784 45.680", "Ti 0.849 8.004 46.296", "Si -1.369 6.890 45.679", "Ti -0.270 10.229 50.281", "Si -3.602 5.791 50.947", "Si 1.399 9.671 48.297", "Si 0.291 0.793 48.299", "Ti -3.052 7.461 53.073", "Si 0.279 0.801 52.585", "Si -3.607 5.796 55.065", "Si 0.832 2.467 55.065", "Ti 0.840 2.461 50.281", "Si 3.056 3.572 50.947", "Si -3.040 7.452 48.295", "Si 1.400 4.122 48.296", "Ti 3.606 5.241 53.073", "Si 1.389 4.130 52.584", "Si 3.051 3.577 55.065", "Si 1.942 5.796 55.065", "Ti -2.490 3.571 50.282", "Si -0.272 4.682 50.947", "Si -0.820 3.013 48.295", "Si -1.929 5.231 48.298", "Ti 0.277 6.351 53.073", "Si -1.940 5.240 52.584", "Si -0.278 4.686 55.065", "Si -1.388 6.906 55.065", "Ti 1.950 5.790 50.281", "Si 4.167 6.902 50.947", "Si 3.619 5.232 48.296", "Si 2.508 7.452 48.298", "Ti -0.833 3.022 53.073", "Si 2.499 7.460 52.584", "Si 4.161 6.906 55.065", "Si -2.498 3.576 55.065", "Ti -1.380 6.900 50.281", "Si 0.837 8.011 50.947", "Si 0.289 6.341 48.296", "Si -0.821 8.562 48.297", "Ti 1.387 9.680 53.073", "Si -0.830 8.570 52.585", "Si 0.832 8.016 55.065", "Si -0.278 10.235 55.065"]}, "notes_on_the_results": {"warnings": ["In r²SCAN a site in the first atomic layer of C49-TiSi₂ is only 0.06 eV over the interface's lowest and gives a shift of +0.16 eV, so the shift hangs on which is taken.", "On some of the other sites r²SCAN's Fermi level reaches a band edge, which limits their shifts.", "In r²SCAN the segregation energy from Si₀.₅Ge₀.₅ changes by −0.16 eV at the lower density, so the main value isn't a lone dopant's."]}, "run_times": ["r²SCAN relaxation in our DFT code, 32 runs (176 to 177 atoms): 280 to 761 s each on 16 vCPUs (AMD EPYC).", "search of the dopant's sites with the learned potential PET-MAD (176 atoms): 1,096 s on 16 vCPUs (AMD EPYC).", "r²SCAN single point in our DFT code, 30 runs (2 to 177 atoms): 5 to 938 s each on 16 vCPUs (AMD EPYC, Intel Xeon).", "r²SCAN relaxation in our DFT code, 6 runs (176 to 352 atoms): 294 to 655 s each on 32 vCPUs (AMD EPYC).", "r²SCAN single point in our DFT code, 5 runs (176 to 352 atoms): 255 to 609 s each on 32 vCPUs (AMD EPYC).", "HSE06 single point in our DFT code, 6 runs (176 atoms): 291 to 481 s each on 60 vCPUs (AMD EPYC, Intel Xeon).", "HSE06 single point in our DFT code, 6 runs (176 atoms): 143 to 205 s each on 32 vCPUs (AMD EPYC).", "HSE06 single point in our DFT code, 2 runs (2 atoms): 6 to 7 s each on 16 vCPUs (AMD EPYC).", "r²SCAN band edges of a bulk crystal in our DFT code, 2 runs (4 atoms): 8 to 9 s each on 16 vCPUs (AMD EPYC).", "HSE06 band edges of a bulk crystal in our DFT code (4 atoms): 20 s on 16 vCPUs (AMD EPYC)."]}